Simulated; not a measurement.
{"formula": "Ag2TeO4", "space_group": "C2/c", "property": "surface energy and band edges", "of": {"face": "(1 0 1)", "termination": "half a plane of Ag2TeO4, with 2 O at 0.99 Å beneath it as cut"}, "method": {"name": "r²SCAN on a slab", "program": "dft"}, "notes": ["The cut leaves half of one plane on each side, and a face that ends in a whole plane can have very different values.", "The slab is bare and stoichiometric. A learned potential (PET-OMat) chose its cut and starting positions, from which r²SCAN relaxed it, with its middle held.", "The values leave out spin–orbit coupling.", "The remaining notes are on the crystal's structure and ground state.", "r²SCAN puts Cu's and Ag's filled d levels too high, so such a compound's gap is typically 0.8 to 1.5 eV too narrow, and can close."], "caution": "Some of these results are doubtful; see the notes after them.", "structure": {"cell": {"a": 8.994, "b": 9.294, "c": 13.72, "beta": 90.92}, "sites": [["Ag", "4e", 0, 0.0404, 0.25], ["Ag", "4e", 0, 0.7194, 0.25], ["Ag", "8f", 0.1335, 0.3522, 0.5679], ["Ag", "8f", 0.1774, 0.4399, 0.3252], ["Te", "4a", 0, 0, 0], ["Te", "8f", 0.2064, 0.2932, 0.1042], ["O", "8f", 0.0423, 0.1548, 0.0961], ["O", "8f", 0.0842, 0.4396, 0.1504], ["O", "8f", 0.1213, 0.0756, 0.8927], ["O", "8f", 0.1604, 0.1125, 0.5469], ["O", "8f", 0.1645, 0.3454, 0.9665], ["O", "8f", 0.2363, 0.2862, 0.7749]], "relaxed_in": "r²SCAN", "starting_structure": "a calculated one from the Materials Project", "slab": {"atoms": 210, "thickness_A": 18.7, "surface_cell": {"a": 9.29, "b": 16.53, "gamma": 90.0}}}, "values": {"surface_energy_J_per_m2": null, "ionisation_energy_eV": null, "electron_affinity_eV": null}, "ground_state": {"method": "r²SCAN", "program": "dft", "energy_above_hull_meV_per_atom": 0, "magnetic_order": "none"}, "notes_on_the_results": {"notes": ["More than 3.5 Å below the face, neighbouring atoms move 1.1 Å against each other as the slab relaxes, so it may no longer be a piece of this crystal. So its figures are unreliable, and none is given as a value.", "The cut breaks 6.5 Ag–O (2.15 to 2.47 Å) and 3.9 Te–O (1.89 to 1.98 Å) bonds per nm², besides 9.1 Ag–O (2.69 to 2.93 Å) contacts, for the two new faces together.", "The remaining notes are on the crystal's structure and ground state.", "The ground state's band edges weren't searched for again with spin–orbit coupling, so its gap with that may be too wide."], "on_the_method": {"known_error": "None applies, since it gives no value."}}, "run_times": {"this_property": ["The learned potential PET-OMat, first guess at the structure, which DFT may not use (42 atoms): 15 s on 4 vCPUs (AMD EPYC).", "The learned potential PET-OMat, screening and relaxations of candidate slabs, 4 runs: from 5.0 min (at most 128 atoms, 1 face) to 20 min (at most 128 atoms, 13 faces) on 16 vCPUs (Intel Xeon), summing to 36 min.", "r²SCAN relaxation in a fixed cell (168 atoms, 3 k-points, cell with vacuum, 8 steps): 8 s on one H100 GPU.", "r²SCAN relaxation in a fixed cell, 5 runs (cell with vacuum): from 2.0 min (126 atoms, 6 k-points, 7 steps) to 7.0 min (168 atoms, 9 k-points, 5 steps) on 16 vCPUs, summing to 22 min.", "r²SCAN relaxation in a fixed cell (210 atoms, 12 k-points, cell with vacuum, 11 steps): 11 min on 32 vCPUs (AMD EPYC).", "r²SCAN single point, 12 runs: from 19 s (84 atoms, 4 k-points, cell with vacuum) to 14 min (210 atoms, 24 k-points, cell with vacuum) on 16 vCPUs, summing to 55 min.", "r²SCAN single point (42 atoms, 104 k-points): 2.5 min on 4 vCPUs (Intel Xeon 6975P-C).", "r²SCAN single point with band energies, 5 runs: from 10 s (42 atoms, 30 k-points, bands at 1 k-point) to 14 min (210 atoms, 24 k-points, bands at 12 k-points, cell with vacuum) on 16 vCPUs, summing to 35 min.", "HSE06 single point with band energies (42 atoms, 30 k-points, bands at 1 k-point): 62 s on 32 vCPUs (AMD EPYC).", "HSE06 single point (84 atoms, 4 k-points, cell with vacuum): 3.0 min on 16 vCPUs (AMD EPYC).", "Together these used 47 vCPU-hours and 8 s of an H100.", "These runs were for 4 cuts of its faces together."]}}